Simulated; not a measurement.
{"formula": "AgHfO(AsO4)", "space_group": "C2/c", "property": "effective masses", "method": {"name": "r²SCAN without spin–orbit coupling or phonons, as the bare bands' conductivity masses, averaged over each edge's carriers at 300 K", "program": "The DFT code and BoltzTraP2 26.3.1", "known_error": "We have no test on bands as narrow as its holes', whose masses depend strongly on the functional, and whose real carriers often hop as small polarons, while in our tests the electrons' masses of 12 semiconductors were 8% off HSE06's."}, "notes": ["A carrier's mass is the harmonic mean over directions.", "The distance to the next band is the least at one k-point, among the states within 0.1 eV of the edge.", "The remaining notes are on the crystal's structure and ground state.", "r²SCAN puts Cu's and Ag's filled d levels too high, so such a compound's gap is typically 0.8 to 1.5 eV too narrow, and can close."], "values": {"electron_mass_mₑ": 0.46, "electron_masses_by_direction_mₑ": {"along b": 0.37, "at 12° from the normal to the bc plane": 0.46, "at 12° from c": 0.59}, "electron_density_of_states_mass_mₑ": 0.46, "effective_density_of_conduction_states_at_300_K_per_cm3": 7.8e+18, "conduction_bottom_at": "Γ", "distance_to_the_next_conduction_band_eV": 1.47, "hole_mass_mₑ": 8.9, "hole_masses_by_direction_mₑ": {"at 13° from the normal to the ab plane": 6.0, "at 13° from a": 7.7, "along b": 25}, "hole_density_of_states_mass_mₑ": 8.4, "effective_density_of_valence_states_at_300_K_per_cm3": 6.1e+20, "valence_top_at": "Γ", "distance_to_the_next_valence_band_eV": 0.07}, "structure": {"cell": {"a": 7.156, "b": 8.985, "c": 7.628, "beta": 115.67}, "sites": [["Ag", "4e", 0, 0.3226, 0.25], ["Hf", "4a", 0, 0, 0], ["As", "4e", 0, 0.6762, 0.25], ["O", "4e", 0, 0.0709, 0.25], ["O", "8f", 0.0878, 0.2169, 0.6196], ["O", "8f", 0.1858, 0.4387, 0.9025]], "relaxed_in": "r²SCAN", "starting_structure": "a calculated one from the Alexandria database"}, "ground_state": {"method": "r²SCAN", "program": "dft", "energy_above_hull_meV_per_atom": 22, "magnetic_order": "none"}, "run_times": {"this_property": ["r²SCAN single point with band energies, 5 runs (16 atoms, 45 k-points): from 9 s (bands at 88 k-points) to 23 s (bands at 320 k-points) on 16 vCPUs (AMD EPYC), summing to 79 s.", "BoltzTraP2, band interpolation and Boltzmann transport (16 atoms, 4 bands, 604 irreducible k-points): 7 s on 4 vCPUs (Intel Xeon).", "Together these used 22 vCPU-minutes."]}}